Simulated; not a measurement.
{"formula": "K2NaAlP2", "space_group": "Ibam", "property": "Seebeck coefficient against doping and temperature", "of": {"carriers": "holes"}, "method": {"name": "Boltzmann equation at a constant relaxation time, on r²SCAN's bands with spin–orbit coupling and without rVV10", "program": "The DFT code and BoltzTraP2 26.3.1", "known_error": "In our only tests with gaps over 1 eV in r²SCAN, on three oxides and TiCoSb, whose gaps reach 2.2 eV, it fell short of all 14 measured coefficients, typically by a third."}, "notes": ["BoltzTraP2 interpolated the bands from 218 k-points that symmetry leaves distinct, and misses further points near the edges by about 2 meV.", "Each mass is that of one parabolic band with as many holes and the same conductivity or Seebeck coefficient.", "While one sign of carrier conducts, the coefficient depends on how the relaxation time changes with energy, and not on its length. The second set of values has scattering in proportion to the density of states, which in doped crystals missed measurements by more, nearly always falling short, and sometimes had the wrong sign.", "The highest power factor is sought among the dopings of 10¹⁷ to 10²¹ per cm³ that give the coefficient the carriers' own sign, and leave the Fermi level within 0.5 eV of the gap.", "Doping only moves the Fermi level in the static crystal's bands, which is crude at 10²¹ per cm³. Phonon drag and polarons are left out, and whether the crystal can be so doped or so heated isn't calculated.", "The remaining notes are on the crystal's structure and ground state.", "The gap in r²SCAN+rVV10 is typically 20 to 30% too narrow, by our tests."], "caution": "Some of these results are doubtful; see the notes after them.", "structure": {"cell": {"a": 6.558, "b": 14.485, "c": 6.253}, "sites": [["K", "8j", 0.2361, 0.1764, 0], ["Na", "4a", 0, 0, 0.25], ["Al", "4b", 0.5, 0, 0.25], ["P", "8j", 0.1989, 0.4079, 0]], "relaxed_in": "r²SCAN+rVV10", "starting_structure": "a calculated one from the Materials Project"}, "values": {"net_doping_per_cm3": [1e+18, 1e+19, 1e+20, 1e+21], "seebeck_coefficient_microvolt_per_K": {"300 K": [642, 444, 245, 67], "600 K": [707, 508, 310, 123], "900 K": [751, 553, 355, 165]}, "seebeck_coefficient_with_scattering_by_density_of_states_microvolt_per_K": {"300 K": [643, 444, 246, 52], "600 K": [686, 488, 288, 78], "900 K": [712, 514, 315, 112]}, "seebeck_coefficient_by_axis_microvolt_per_K": {"a": {"300 K": [654, 456, 256, 67], "600 K": [710, 512, 313, 118], "900 K": [751, 553, 355, 163]}, "b": {"300 K": [636, 438, 242, 144], "600 K": [803, 606, 413, 250], "900 K": [874, 676, 478, 280]}, "c": {"300 K": [638, 439, 241, 66], "600 K": [704, 506, 308, 124], "900 K": [749, 551, 353, 163]}}, "conductivity_over_relaxation_time_1e18_per_ohm_m_s": {"300 K": [0.014, 0.14, 1.4, 14], "600 K": [0.013, 0.13, 1.3, 12], "900 K": [0.012, 0.12, 1.1, 10]}, "conductivity_over_relaxation_time_by_axis_1e18_per_ohm_m_s": {"a": {"300 K": [0.012, 0.12, 1.2, 14], "600 K": [0.012, 0.12, 1.2, 12], "900 K": [0.011, 0.1, 1.0, 9.4]}, "b": {"300 K": [0.00017, 0.0017, 0.017, 0.17], "600 K": [0.00023, 0.0023, 0.023, 0.33], "900 K": [0.00034, 0.0034, 0.035, 0.42]}, "c": {"300 K": [0.03, 0.3, 2.9, 28], "600 K": [0.028, 0.28, 2.8, 26], "900 K": [0.024, 0.24, 2.4, 21]}}, "fermi_level_below_the_valence_band_top_eV": {"300 K": [-0.14, -0.08, -0.02, 0.11], "600 K": [-0.32, -0.2, -0.08, 0.09], "900 K": [-0.52, -0.34, -0.16, 0.05]}, "conductivity_mass_in_electron_masses": {"300 K": [2.0, 2.0, 2.0, 2.0], "600 K": [2.1, 2.1, 2.1, 2.3], "900 K": [2.4, 2.4, 2.5, 2.7]}, "seebeck_mass_in_electron_masses": {"300 K": [3.2, 3.2, 3.0, 2.3], "600 K": [2.6, 2.6, 2.6, 2.3], "900 K": [2.4, 2.4, 2.4, 2.3]}, "highest_power_factor_over_relaxation_time_1e10_W_per_m_K2_s": {"300 K": 9.6, "600 K": 20, "900 K": 28}, "doping_at_that_power_factor_per_cm3": {"300 K": 3e+20, "600 K": 6e+20, "900 K": 9e+20}, "seebeck_coefficient_at_that_power_factor_microvolt_per_K": {"300 K": 167, "600 K": 163, "900 K": 174}, "gap_of_these_bands_eV": 2.18}, "ground_state": {"method": "r²SCAN+rVV10", "program": "dft", "energy_above_hull_meV_per_atom": 0, "magnetic_order": "none"}, "notes_on_the_results": {"notes": ["The bands have a gap of 2.18 eV, against a gap of 2.18 eV without spin–orbit coupling.", "Within 0.3 eV of their top, the valence bands have maxima at the zone-boundary point k = (0.5, 0.5, 0) (one valley), at a point near k = (0, 0.01, 0.4) (2 valleys, 0.18 eV lower) and at the zone-boundary point k = (0, 1, 0) (one valley, 0.27 eV lower). Here k is in the reciprocal axes of the conventional cell. Valleys with a barrier of under 15 meV between them count as one.", "The values without an axis are for grains of all orientations side by side. It can conduct under 5% as well along b as it does at best, so the coefficient there is of little use."]}, "run_times": {"this_property": ["r²SCAN single point, 2 runs (12 atoms): 6 s (32 k-points) and 9 s (128 k-points) on 4 vCPUs (AMD EPYC).", "r²SCAN single point with band energies, 3 runs (12 atoms, 32 k-points): from 5 s (bands at 7 k-points) to 9 s (bands at 60 k-points) on 4 vCPUs (AMD EPYC), summing to 20 s.", "r²SCAN+SOC single point with band energies, 3 runs (12 atoms, 32 k-points): from 18 s (bands at 30 k-points) to 28 s (bands at 149 k-points) on 16 vCPUs, summing to 64 s.", "BoltzTraP2, band interpolation and Boltzmann transport (12 atoms, 10 bands, 218 irreducible k-points): 5 s on 4 vCPUs (AMD EPYC).", "BoltzTraP2, band interpolation and search for valleys (12 atoms, 10 bands, 218 irreducible k-points): 3 s on 4 vCPUs (AMD EPYC).", "Together these used 20 vCPU-minutes."]}}